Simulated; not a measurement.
{"formula": "Mg4NiBi", "space_group": "Immm", "property": "plasma frequency and Fermi velocity", "method": {"name": "r²SCAN", "program": "The DFT code and BoltzTraP2 26.3.1", "known_error": "In our tests on 28 metals, its plasma frequencies missed the measured ones by 13% in the median and were mostly too high, most of all in the magnets Fe and FeSn, at 1.7 and 2.6 times the measured."}, "notes": ["BoltzTraP2 interpolated the bands from 1105 irreducible k-points. The sums over the Fermi surface are at 300 K, without spin–orbit coupling. The plasma frequency is Drude's, unscreened. All electrons are taken to have one mean free path λ, which isn't calculated. Correlations that make electrons heavier are left out."], "caution": "The crystal's structure or ground state is in some doubt; see the notes after the results.", "structure": {"cell": {"a": 5.282, "b": 7.088, "c": 13.858}, "sites": [["Mg", "4g", 0, 0.2833, 0], ["Mg", "4i", 0, 0, 0.1617], ["Mg", "8l", 0, 0.2617, 0.3784], ["Ni", "4e", 0.2828, 0, 0], ["Bi", "4j", 0.5, 0, 0.3144]], "relaxed_in": "r²SCAN", "starting_structure": "a calculated one from the Alexandria database"}, "values": {"plasma_frequency_eV": 3.83, "rms_fermi_velocity_1e5_m_per_s": 5.53, "resistivity_times_mean_free_path_1e-16_ohm_m2": 19.5, "lowest_plasma_frequency_eV": 3.2, "highest_plasma_frequency_eV": 4.17, "resistivity_times_mean_free_path_along_best_axis_1e-16_ohm_m2": 16.5, "resistivity_times_mean_free_path_along_worst_axis_1e-16_ohm_m2": 26.4}, "ground_state": {"method": "r²SCAN", "program": "dft", "energy_above_hull_meV_per_atom": 53, "magnetic_order": "none"}, "notes_on_the_results": {"notes": ["The plasma frequency is 4.17 eV along b, 4.04 along a and 3.20 along c, with a root mean square of 3.83. On their own k-mesh, these sums have 0.40 states per eV and atom at the Fermi level.", "The resistivity times λ is 16.5 × 10⁻¹⁶ Ω m² along b, 18.1 along a and 26.4 along c, with a harmonic mean of 19.5.", "The remaining notes are on the crystal's structure and ground state.", "Another structure of this formula, one from Alexandria in space group C2/c, lies 11 meV per atom below the crystal."]}, "run_times": {"this_property": ["r²SCAN single point with band energies, 7 runs (12 atoms, 160 k-points): from 14 s (bands at 65 k-points) to 1.9 min (bands at 1,105 k-points) on 16 vCPUs, summing to 4.3 min.", "BoltzTraP2, band interpolation and Boltzmann transport, 4 runs (12 atoms): from 3 s (4 bands, 65 irreducible k-points) to 9 s (5 bands, 1,105 irreducible k-points) on 4 vCPUs (AMD EPYC), summing to 20 s.", "Together these used 70 vCPU-minutes."]}}